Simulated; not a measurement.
{"formula": "MoNi6Zn", "space_group": "Pmm2", "property": "electric field gradients and quadrupole couplings", "method": {"name": "r²SCAN", "program": "our DFT code", "known_error": "In our tests on 74 crystals, 83 quadrupole couplings of various elements lay typically 10% from the measured ones, and within 25% four times in five, though small ones can be far off."}, "notes": ["The gradients are for atoms at rest. Vzz is the tensor's principal value of largest size. A coupling is the size of eQVzz/h, for the isotope's tabulated quadrupole moment Q (Stone, IAEA, INDC(NDS)-0833, 2021). A site's number counts its element's sites in the structure's order.", "The gradient at Ni1, Ni2, Ni3 and Ni4 is less sure than the known error says. In our repeats of gradients over 0.3 × 10²¹ V/m² that passed our other checks, our DFT code's and VASP's sizes differed by over a quarter at 17 of 48 sites of Ni and 12 of 44 of Ir, against 4% of all others."], "caution": "Some of these results are doubtful; see the notes after them.", "structure": {"cell": {"a": 4.09, "b": 5.035, "c": 4.377}, "sites": [["Mo", "1a", 0, 0, 0], ["Ni", "1b", 0, 0.5, 0.0113], ["Ni", "1c", 0.5, 0, 0.6549], ["Ni", "2g", 0, 0.2504, 0.4999], ["Ni", "2h", 0.5, 0.2528, 0.1667], ["Zn", "1d", 0.5, 0.5, 0.6683]], "relaxed_in": "r²SCAN", "starting_structure": "a calculated one, made by putting other elements into a structure from the Materials Project or the Crystallography Open Database and relaxing it with the learned potential PET-OMat"}, "values": {"sites": {"Mo": {"Vzz_1e21_V_per_m2": -2.37, "asymmetry": 0.61, "isotope": "95Mo", "quadrupole_coupling_size_MHz": 1.26, "highest_NQR_line_MHz": 0.356}, "Ni1": {"Vzz_1e21_V_per_m2": 6.5, "asymmetry": 0.3, "isotope": "61Ni", "quadrupole_coupling_size_MHz": 25.5, "highest_NQR_line_MHz": 12.9}, "Ni2": {"Vzz_1e21_V_per_m2": -3.06, "asymmetry": 0.61, "isotope": "61Ni", "quadrupole_coupling_size_MHz": 12.0, "highest_NQR_line_MHz": 6.36}, "Ni3": {"Vzz_1e21_V_per_m2": 2.78, "asymmetry": 0.54, "isotope": "61Ni", "quadrupole_coupling_size_MHz": 10.9, "highest_NQR_line_MHz": 5.71}, "Ni4": {"Vzz_1e21_V_per_m2": 2.43, "asymmetry": 0.64, "isotope": "61Ni", "quadrupole_coupling_size_MHz": 9.5, "highest_NQR_line_MHz": 5.07}, "Zn": {"Vzz_1e21_V_per_m2": 0.5, "asymmetry": 0.62, "Vzz_axis": "along b (towards a neighbouring Ni)", "isotope": "67Zn", "quadrupole_coupling_size_MHz": 1.48, "highest_NQR_line_MHz": 0.417}}}, "ground_state": {"method": "r²SCAN", "program": "our DFT code", "energy_above_hull_meV_per_atom": 55, "magnetic_order": "none"}, "notes_on_the_results": {"notes": ["At Mo, Ni1, Ni2, Ni3 and Ni4, a coarser mesh of k-points may change the gradient by up to a quarter, or by 0.04 × 10²¹ V/m² where it is small.", "The remaining notes are on the crystal's structure and ground state.", "The crystal lies 55 meV per atom above another structure of this formula, one from OQMD in space group P4/mmm."]}, "run_times": {"this_property": ["Our DFT code, r²SCAN single point with electric field gradients, 2 runs (8 atoms): 44 s (1,980 k-points) and 63 s (4,320 k-points) on 16 vCPUs (Intel Xeon)."]}}